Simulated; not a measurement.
{"formula": "ZrAgSn2", "space_group": "P4/nmm", "property": "Bader charges", "method": {"name": "r²SCAN, with Bader's analysis of the density", "program": "our DFT code", "known_error": "In our tests on over 100 crystals, our DFT code's and VASP's mean charges of an element differed by 0.01 e in the median, and by about 0.3 e at most, in perchlorates, where our DFT code's match a calculation with all the electrons."}, "notes": ["A Bader charge is not an oxidation state: in a salt it's usually smaller, and in an alloy it also counts how the atoms share the space.", "Our own script averages the atoms' charges, and gives any maximum of the density on a bond between two like atoms of a non-metal or metalloid to those atoms.", "Electrons between the atoms, as in an electride, count as an atom's unless the density has a maximum there.", "The values leave out spin–orbit coupling."], "structure": {"origin_choice": 2, "cell": {"a": 4.176, "c": 9.896}, "sites": [["Zr", "2c", 0.25, 0.25, 0.2659], ["Ag", "2a", 0.75, 0.25, 0], ["Sn", "2b", 0.75, 0.25, 0.5], ["Sn", "2c", 0.25, 0.25, 0.8031]], "relaxed_in": "r²SCAN", "starting_structure": "a calculated one from the Open Quantum Materials Database"}, "values": {"mean_charges_e": {"Zr": 1.34, "Ag": -0.36, "Sn": -0.49}, "mean_basin_volumes_Å3": {"Zr": 16.7, "Ag": 19.6, "Sn": 25.0}}, "ground_state": {"method": "r²SCAN", "program": "our DFT code", "energy_above_hull_meV_per_atom": 18, "magnetic_order": "none"}, "run_times": {"this_property": ["Our DFT code, r²SCAN single point with Bader charges (8 atoms, 576 k-points): 27 s on 4 vCPUs (AMD EPYC)."]}}